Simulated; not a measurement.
{"property": "energy of a planar fault in a random alloy", "host": "ZnSe", "host_structure": "zinc-blende", "alloy": "ZnSe(1−x)Te(x) at x = 0.5", "fault": "intrinsic stacking fault on (1 1 1)", "series": ["The intrinsic stacking fault on (1 1 1) in zinc-blende ZnSe(1−x)Te(x)"], "definition": "The energy is the excess over the same cell before it slips, for each unit of area. It's the mean over six planes, each slipped in turn in its three directions, with no atoms changing places, and so with no segregation. The alloy is taken as random, in the host's structure, and needn't be stable so.", "method": "r²SCAN, with plane waves and PAW, in a leaning periodic cell of 144 atoms with no vacuum, and one fault in its 20 Å. The cell is a special quasirandom one of our own making, with as many guests in each plane, annealed so that their pairs, and the changes in those on slipping, are near a random alloy's. Its volume and atoms were relaxed. After each slip the atoms and the cell's height relaxed again. The plane waves faded out smoothly about a cutoff of 450 eV, with Gaussian smearing of 0.02 eV, and energies are taken to zero width. It was relaxed on 2×2×1 k-points, and its energy is on 3×3×1. The DFT code's search for lower electronic states ran on each final structure, and included magnetic ones. HSE06 and PBEsol repeated every slip as single points on r²SCAN's structures, at 300 and 300 eV. The structures were scaled by 0.994 for PBEsol, which brings the pure host to that functional's own volume. HSE06 took the coarser mesh, and its energies add r²SCAN's change from that to the finer one. There is no spin–orbit coupling, and no vibration or temperature. r²SCAN took 3 such cells, from different seeds, and the energy is their mean. The other methods took the first alone, and add r²SCAN's change from that to the mean. The details below are the first's.", "known_errors": "The changes from the pure host missed their check against six measured alloys, of Cu, Ag, Ni and Ge. All fell, as measured, but five fell too far, and the median error was 91% (19 mJ/m²). In Cu that can take the energy below zero, where the measured ones stay positive. The one semiconductor was GeSi, whose measured change is within its own error. Real alloys needn't be random. Denser k-meshes moved three metallic alloys' energies by about 2 mJ/m² or less, which is up to a third of a small one. Six pure metals in this short cell were within 3 mJ/m² of their own records, which is 16% for Ag. Dilute cells from different seeds can be alike, and then understate the error.", "fault_energy_mJ_per_m2": {"r2SCAN": 20.3, "HSE06": 15.0, "PBEsol": 19.8}, "agreement": "The methods agree on the sign. They span 5.3, or 29% of their mean size.", "by_cell_r2SCAN_mJ_per_m2": [20.2, 20.3, 20.3], "by_slip_mJ_per_m2": {"r2SCAN": [18.1, 20.2, 22.7, 16.5, 23.0, 20.7, 19.2, 18.9, 19.3, 20.0, 22.9, 20.4, 24.6, 19.4, 15.9, 20.7, 17.8, 23.4], "HSE06": [13.0, 15.0, 17.6, 11.4, 17.6, 15.4, 14.0, 13.6, 14.1, 14.8, 17.5, 15.2, 19.2, 14.2, 10.8, 15.4, 12.6, 18.2], "PBEsol": [17.7, 19.9, 22.4, 16.1, 22.5, 20.0, 18.9, 18.3, 18.8, 19.4, 22.4, 19.8, 24.0, 19.2, 15.6, 20.2, 17.4, 22.8]}, "standard_deviation_of_single_slips_r2SCAN_mJ_per_m2": 2.4, "at_the_fault_r2SCAN": {"on_the_coarser_mesh_mJ_per_m2": 20.2, "expansion_along_the_normal_ang": 0.028, "bonds_across_a_plane": {"Se–Zn": {"count": 18.0, "mean_ang": 2.484}, "Te–Zn": {"count": 18.0, "mean_ang": 2.629}}}, "before_the_slip_r2SCAN": {"a_ang": 5.893, "a_over_the_host's": 1.0399, "bonds_in_the_cell": {"Se–Zn": {"count": 144.0, "mean_ang": 2.483}, "Te–Zn": {"count": 144.0, "mean_ang": 2.625}}, "mean_bader_charges_e": {"Zn": 0.72, "Se": -0.84, "Te": -0.61}, "cell_ang": [[12.5, -7.217, 0.0], [0.0, 14.434, 0.0], [0.0, 0.0, 20.413]], "atoms_ang": ["Zn 2.206 1.183 0.498", "Zn 4.322 4.893 0.352", "Zn 6.170 1.264 0.372", "Zn 8.389 4.650 0.377", "Zn 10.524 1.221 0.442", "Zn 0.013 11.891 0.354", "Zn 2.084 8.397 0.384", "Zn 4.008 -2.341 0.359", "Zn 6.092 8.328 0.356", "Zn 8.250 -2.393 0.560", "Zn 10.406 -6.030 0.550", "Zn 0.024 4.976 0.493", "Se 2.077 1.239 2.980", "Te 4.153 4.825 2.978", "Te 6.262 1.182 3.019", "Te 8.369 4.775 3.021", "Se 10.450 1.153 2.925", "Te -0.001 12.033 2.978", "Se 2.017 8.388 2.882", "Te 4.146 -2.384 2.986", "Te 6.242 8.415 2.966", "Se 8.376 -2.405 3.013", "Se 10.456 -5.966 3.017", "Se -0.028 4.858 2.949", "Zn 4.068 2.368 3.910", "Zn 6.252 6.006 3.995", "Zn 8.474 2.315 3.923", "Zn 10.417 6.135 3.909", "Zn -0.021 9.514 3.740", "Zn 2.072 -1.070 3.882", "Zn 4.020 9.549 3.777", "Zn 6.366 -1.293 3.915", "Zn 8.428 -4.753 3.763", "Zn 10.427 -1.194 3.703", "Zn 0.029 2.471 3.678", "Zn 1.977 6.070 3.739", "Se 4.185 2.384 6.377", "Se 6.277 5.972 6.451", "Se 8.297 2.401 6.407", "Se 10.368 5.974 6.395", "Te -0.064 9.672 6.363", "Se 2.094 -1.154 6.337", "Te 4.199 9.633 6.402", "Se 6.263 -1.155 6.396", "Te 8.330 -4.846 6.391", "Te 10.369 -1.142 6.334", "Te 0.070 2.369 6.316", "Te 2.137 5.997 6.379", "Zn -0.032 -0.135 7.111", "Zn 2.202 3.542 7.322", "Zn 4.172 0.003 7.075", "Zn 6.234 3.586 7.105", "Zn 8.236 0.079 7.290", "Zn 10.263 3.640 7.277", "Zn 0.021 7.231 7.286", "Zn 2.079 10.948 7.159", "Zn 4.276 7.169 7.346", "Zn 6.284 -3.456 7.304", "Zn 8.337 7.094 7.266", "Zn 10.461 -3.596 7.221", "Te -0.040 -0.046 9.717", "Se 2.122 3.654 9.814", "Te 4.206 -0.019 9.692", "Te 6.243 3.648 9.748", "Se 8.358 0.015 9.778", "Se 10.319 3.600 9.785", "Te 0.004 7.222 9.889", "Te 2.107 10.784 9.782", "Se 4.201 7.193 9.825", "Se 6.317 -3.610 9.784", "Se 8.268 7.175 9.740", "Te 10.401 -3.576 9.832", "Zn 2.092 1.292 10.540", "Zn 4.112 4.865 10.707", "Zn 6.356 1.171 10.565", "Zn 8.373 4.876 10.667", "Zn 10.326 1.264 10.688", "Zn -0.114 11.910 10.591", "Zn 2.210 8.351 10.745", "Zn 4.290 -2.477 10.606", "Zn 6.249 8.415 10.517", "Zn 8.256 -2.306 10.684", "Zn 10.266 -6.086 10.523", "Zn 0.096 4.750 10.748", "Te 2.090 1.271 13.147", "Se 4.133 4.880 13.199", "Te 6.330 1.222 13.174", "Se 8.293 4.805 13.153", "Se 10.443 1.182 13.183", "Te -0.053 11.919 13.204", "Se 2.063 8.336 13.245", "Te 4.228 -2.467 13.226", "Te 6.204 8.388 13.152", "Se 8.370 -2.303 13.180", "Te 10.367 -6.008 13.132", "Se 0.024 4.898 13.221", "Zn 4.217 2.549 13.981", "Zn 6.241 5.908 14.057", "Zn 8.489 2.477 13.964", "Zn 10.289 5.952 14.015", "Zn 0.007 9.445 14.094", "Zn 2.079 -1.204 14.018", "Zn 4.031 9.507 14.143", "Zn 6.354 -1.222 14.147", "Zn 8.290 -4.649 13.929", "Zn 10.438 -1.175 14.007", "Zn -0.036 2.557 13.954", "Zn 2.085 6.009 14.089", "Te 4.212 2.463 16.604", "Se 6.178 6.022 16.561", "Te 8.389 2.398 16.585", "Te 10.395 5.943 16.618", "Se 0.043 9.504 16.606", "Te 2.128 -1.281 16.639", "Se 4.103 9.553 16.613", "Se 6.264 -1.215 16.609", "Te 8.260 -4.751 16.538", "Se 10.456 -1.156 16.519", "Te -0.022 2.506 16.561", "Se 2.075 6.088 16.578", "Zn 0.007 0.046 17.431", "Zn 2.095 3.773 17.411", "Zn 4.270 -0.015 17.505", "Zn 6.309 3.737 17.508", "Zn 8.361 -0.125 17.348", "Zn 10.575 3.470 17.530", "Zn -0.001 7.185 17.452", "Zn 2.061 10.645 17.483", "Zn 4.144 7.206 17.412", "Zn 6.083 -3.566 17.346", "Zn 8.207 7.181 17.362", "Zn 10.359 -3.450 17.426", "Te 0.041 -0.027 20.041", "Te 2.130 3.668 20.025", "Se 4.179 0.016 19.988", "Se 6.290 3.621 19.975", "Te 8.345 0.025 19.977", "Se 10.475 3.528 19.999", "Se 0.030 7.263 19.963", "Se 2.057 10.745 19.967", "Se 4.098 7.204 19.905", "Te 6.144 -3.606 19.966", "Te 8.296 7.150 19.982", "Te 10.410 -3.552 20.056"]}, "run_times": ["r²SCAN relaxation of the perfect crystal, in the DFT code (2 atoms): 9 s on 8 vCPUs (AMD EPYC).", "r²SCAN relaxation and single point of the perfect alloy, in the DFT code, 3 runs (144 atoms): 820 to 2,331 s each on 16 vCPUs (AMD EPYC, Intel Xeon).", "r²SCAN relaxation and single point of the alloy, slipped on one plane, in the DFT code, 54 runs (144 atoms): 621 to 3,774 s each on 16 vCPUs (AMD EPYC, AMD EPYC 9755, Intel Xeon).", "HSE06 single points on r²SCAN's structures, in the DFT code (144 atoms): 310 s on one H100.", "PBEsol search for the perfect crystal's volume, in the DFT code (2 atoms): 4 s on 8 vCPUs (AMD EPYC).", "PBEsol single points on r²SCAN's structures, in the DFT code, 19 runs (144 atoms): 203 to 882 s each on 16 vCPUs (AMD EPYC, AMD EPYC 9755, Intel Xeon, Intel Xeon 6975P-C)."]}